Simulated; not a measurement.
{"formula": "Ca2TiO4", "space_group": "Pnma", "property": "dielectric response", "method": {"name": "r²SCAN perturbation theory, at 0 K", "program": "dft", "known_error": "In our tests against measurements, in r²SCAN, electronic permittivities under 5, in transition metals' compounds, were typically 10% off (4 crystals), and static ones under 20 were 4% off (85, mostly measured at room temperature)."}, "notes": ["The indices and the reflectance, at normal incidence, hold well below the gap and above the vibrations, and the polarisability is by Clausius and Mossotti's relation. A single permittivity is a mean over directions, and the single index and the reflectance follow from the mean electronic permittivity. The principal indices are listed lowest first, and the birefringence is their spread.", "Tensors have x along a and y in the plane of a and b, and a Born tensor is that of the atom at its site's listed position, with a row for each direction of the field. An element's sites are numbered in the structure's order.", "The listed frequencies are harmonic, at Γ and transverse, with each degenerate set given once. Stability away from Γ wasn't calculated.", "The remaining notes are on the crystal's structure and ground state.", "In a wide-gap oxide of Ti, V, Nb, Ta, Mo or W, the gap in r²SCAN is typically 0 to 15% below the measured edge of absorption, by our tests."], "structure": {"cell": {"a": 11.358, "b": 6.754, "c": 5.39}, "sites": [["Ca", "4a", 0, 0, 0], ["Ca", "4c", 0.2224, 0.25, 0.493], ["Ti", "4c", 0.4038, 0.25, 0.9352], ["O", "4c", 0.0478, 0.25, 0.7152], ["O", "4c", 0.4071, 0.25, 0.2756], ["O", "8d", 0.1633, 0.5397, 0.2803]], "relaxed_in": "r²SCAN", "starting_structure": "a guess, made by putting other elements into another crystal's structure, and relaxing or resizing it with learned potentials"}, "values": {"static_permittivity": 8.36, "electronic_permittivity": 3.26, "ionic_permittivity": 5.1, "refractive_index": 1.81, "principal_refractive_indices": [1.767, 1.806, 1.845], "birefringence": 0.078, "reflectance_below_the_gap": 0.083, "electronic_polarisability_Å3_per_formula_unit": 10.6, "static_permittivity_tensor": [[8.33, 0, 0], [0, 8.16, 0], [0, 0, 8.59]], "electronic_permittivity_tensor": [[3.12, 0, 0], [0, 3.26, 0], [0, 0, 3.4]], "born_charges_e": [{"site": "Ca1", "mean": 2.35, "tensor": [[1.84, -0.57, 0.17], [-0.51, 2.4, -0.35], [-0.06, 0.07, 2.8]]}, {"site": "Ca2", "mean": 2.46, "tensor": [[2.83, 0, 0.09], [0, 2.4, 0], [-0.12, 0, 2.16]]}, {"site": "Ti", "mean": 3.32, "tensor": [[2.86, 0, 0.05], [0, 3.27, 0], [-0.01, 0, 3.82]]}, {"site": "O1", "mean": -1.99, "tensor": [[-2.59, 0, -0.43], [0, -1.55, 0], [-0.28, 0, -1.82]]}, {"site": "O2", "mean": -2.17, "tensor": [[-1.48, 0, -0.05], [0, -1.53, 0], [-0.07, 0, -3.5]]}, {"site": "O3", "mean": -1.99, "tensor": [[-1.73, 0.48, 0.27], [0.51, -2.5, -0.4], [0.19, -0.3, -1.73]]}], "infrared_active_frequencies_cm-1": [105, 125, 143, 188, 192, 194, 204, 205, 205, 230, 238, 268, 288, 289, 294, 301, 306, 319, 335, 338, 346, 348, 362, 367, 381, 407, 432, 448, 670, 678, 681, 693, 748, 759, 772], "permittivity_that_each_adds": [0.03, 0.0, 0.01, 0.0, 0.06, 0.07, 0.02, 0.27, 0.38, 0.06, 0.12, 0.44, 0.79, 0.15, 0.22, 0.01, 0.29, 0.16, 0.33, 0.21, 0.31, 0.0, 0.0, 0.01, 0.04, 0.03, 0.07, 0.01, 0.35, 0.17, 0.38, 0.08, 0.02, 0.0, 0.0], "other_optical_frequencies_cm-1": [69, 115, 115, 130, 149, 156, 159, 168, 185, 208, 212, 213, 230, 233, 236, 242, 253, 253, 259, 286, 288, 298, 306, 309, 311, 334, 336, 341, 346, 357, 372, 383, 428, 433, 440, 465, 494, 665, 678, 682, 691, 699, 700, 713, 750, 766], "highest_polar_longitudinal_frequency_cm-1": 824}, "ground_state": {"method": "r²SCAN", "program": "dft", "energy_above_hull_meV_per_atom": 0, "magnetic_order": "none"}, "notes_on_the_results": {"notes": ["Of the 5.10 that the ions add to the mean permittivity, 0.79 comes from the vibration at 288 cm⁻¹ (kinetic energy 55% Ca and 36% O) and 0.44 from that at 268 cm⁻¹ (69% Ca and 29% O). The lowest vibration that adds 0.1 or more is at 205 cm⁻¹ (76% Ca, 14% Ti and 10% O), and adds 0.27. The polar vibrations' mean frequency, weighted by what each adds and taken over inverse squares, is 295 cm⁻¹. That leaves out those under 192 cm⁻¹, which together add only 0.04.", "The lowest optical vibration's kinetic energy is 63% Ca, 24% O and 14% Ti, and the highest one's 71% O and 27% Ti.", "The structure's symmetry forbids piezoelectricity."]}, "run_times": {"this_property": ["r²SCAN DFPT Γ-point phonons, permittivity and Born charges with their ground state (28 atoms, 24 k-points): 12 min on 16 vCPUs (AMD EPYC)."]}}